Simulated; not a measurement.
{"formula": "Rb2TcClF5", "space_group": "I4mm", "property": "magnetic ground state among collinear orders", "method": {"name": "r²SCAN", "program": "dft", "known_error": "On insulators without a U in our tests, it told rightly whether a magnet has a net moment or is an antiferromagnet in 124 of 135, missed measured ordered moments by 0.4 μB on average, and gave an order to 9 of 22 that really have none. Its competing phases and elements may have used any of our builds. Put on one zero, their energies agreed within 0.13 meV per atom in nine of ten, but about one magnetic run in fifty ended in another state."}, "notes": ["The moments are spins alone, and a site's is that within a sphere whose radius is about 0.4 of its atom's shortest bond. That holds only a third to three quarters of a 4d or 5d ion's spin.", "A label such as F1 counts that element's sites, in the structure's order."], "caution": "Some of these results are doubtful; see the notes after them.", "values": {"magnetic_order": "antiferromagnetic", "kind_of_order_is_decided_in_this_method": true, "net_moment_μB_per_formula_unit": 0.0, "site_moments_μB": {"Tc": [1.69, -1.69], "Cl": [0.04, -0.04], "F1": [0.07, -0.07], "F2": [0.07, -0.07]}, "list_of_orders": [{"order": "the ground state's order (spins opposed in all of the Tc–Tc pairs at 6.23 Å and none at 6.52 Å)", "energy_meV_per_magnetic_atom": -1.5}, {"order": "spins opposed in half of the Tc–Tc pairs at 6.23 Å and all at 6.52 Å", "energy_meV_per_magnetic_atom": -0.8}, {"order": "spins opposed in half of the Tc–Tc pairs at 6.23 Å and half at 6.52 Å", "energy_meV_per_magnetic_atom": -0.8}, {"order": "parallel spins", "energy_meV_per_magnetic_atom": 0}]}, "structure": {"cell": {"a": 6.525, "c": 8.378}, "sites": [["Rb", "4b", 0, 0.5, 0], ["Tc", "2a", 0, 0, 0.243], ["Cl", "2a", 0, 0, 0.9627], ["F", "2a", 0, 0, 0.474], ["F", "8c", 0.2106, 0.2106, 0.2453]], "relaxed_in": "r²SCAN", "starting_structure": "a calculated one from the Alexandria database"}, "ground_state": {"method": "r²SCAN", "program": "dft", "energy_above_hull_meV_per_atom": 40}, "notes_on_the_results": {"notes": ["By their coarse meshes of k-points, the list's energies can be several meV off.", "Spins are opposed in all of the Tc–Tc pairs at 6.23 Å and in none at 6.52 Å. The spins form alternating (001) layers, 4.2 Å apart. With its spins parallel, the net moment is 3.00 μB per formula unit, which counts the spin outside the spheres too.", "This is the lowest state found from five collinear starts. The list's distances and energies, per Tc, are from rougher runs with fewer k-points, on the structure relaxed from parallel spins. With the full k-points, and relaxed only where that promised a gain, this state lies 1.5 meV per Tc below parallel spins. Relaxing this order promised next to no gain, so its structure is the one to which the parallel start relaxed. The list leaves out the state without moments, which lies at +2022.", "Without a U, the gap in r²SCAN of a compound with moments on an open d shell can be several times too narrow."]}}